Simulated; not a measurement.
{"formula": "Nb5Se4", "space_group": "I4/m", "property": "Raman spectrum", "method": {"name": "harmonic modes at Γ, from force constants by perturbation theory in r²SCAN", "program": "The DFT code, with our own scripts for the modes and their symmetries", "known_error": "In our tests on 8 metals, half of 23 measured Raman lines were met within 2.1%, but three were 13 to 15% off."}, "notes": ["Only a few kinds of bond are examined in naming a mode's motion, so it may also stretch others.", "The lines' areas aren't calculated.", "The k-points can move a metal's low modes far: in our tests a denser mesh raised one by half in one metal, and made a large imaginary one real in another.", "Wavevectors q are in the reciprocal axes of the conventional cell."], "caution": "Some of these results are doubtful; see the notes after them.", "structure": {"cell": {"a": 9.942, "c": 3.45}, "sites": [["Nb", "2a", 0, 0, 0], ["Nb", "8h", 0.3048, 0.3737, 0], ["Se", "8h", 0.0589, 0.2809, 0]], "relaxed_in": "r²SCAN", "starting_structure": "a calculated one from the Materials Project"}, "values": {"lines_allowed_by_symmetry": 10, "strongest_line_cm-1": null, "strongest_line_percent_of_area": null, "strongest_line_efficiency_1e-9_per_cm_per_sr": null, "total_efficiency_1e-9_per_cm_per_sr": null, "lines": [{"frequency_cm-1": 97, "symmetry": "Ag", "kinetic_energy_and_motion": "Nb 70%, Se 30%"}, {"frequency_cm-1": 102, "symmetry": "Bg", "kinetic_energy_and_motion": "Se 72%, Nb 28%"}, {"frequency_cm-1": 132, "symmetry": "Eg", "kinetic_energy_and_motion": "Se 65%, Nb 35%"}, {"frequency_cm-1": 152, "symmetry": "Ag", "kinetic_energy_and_motion": "Nb 69%, Se 31%"}, {"frequency_cm-1": 180, "symmetry": "Ag", "kinetic_energy_and_motion": "Se 88%; stretches Nb–Se"}, {"frequency_cm-1": 181, "symmetry": "Bg", "kinetic_energy_and_motion": "Nb 79%, Se 21%"}, {"frequency_cm-1": 212, "symmetry": "Eg", "kinetic_energy_and_motion": "Nb 65%, Se 35%; stretches Nb–Se"}, {"frequency_cm-1": 214, "symmetry": "Bg", "kinetic_energy_and_motion": "Se 69%, Nb 31%"}, {"frequency_cm-1": 240, "symmetry": "Ag", "kinetic_energy_and_motion": "Se 52%, Nb 48%; stretches Nb–Se"}, {"frequency_cm-1": 257, "symmetry": "Bg", "kinetic_energy_and_motion": "Nb 63%, Se 37%; stretches Nb–Se"}], "optical_modes_by_where_symmetry_allows_them": {"Raman": "4Ag + 4Bg + 2Eg", "infrared": "2Au + 4Eu", "neither Raman nor infrared": "2Bu"}}, "ground_state": {"method": "r²SCAN", "program": "dft", "energy_above_hull_meV_per_atom": 12, "magnetic_order": "none"}, "notes_on_the_results": {"notes": ["In r²SCAN the crystal has no gap, so any laser would be in resonance.", "Its harmonic spectrum, by frozen waves, has a mode of 39i cm⁻¹ at q = (1/2, 0, 1/2), so the crystal may distort at 0 K, and all of this is for the undistorted structure."]}, "run_times": {"this_property": ["r²SCAN DFPT Γ-point phonons with their ground state (9 atoms, 625 k-points): 40 min on 16 vCPUs (AMD EPYC)."]}}